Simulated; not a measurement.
{"material": "amorphous SiO₂/largely crystalline HfO₂ with an oxide layer of 75% Zr and 25% Na", "family": "dipole layers between amorphous silica and largely crystalline hafnia", "design": {"dopant": "Zr", "codopant": "Na", "share": 25}, "added_cations_1e14_per_cm2": {"Na": 1.81, "Zr": 5.44}, "method": "Learned potentials made this structure. NEP89 quenched the two films, and PET-MAD relaxed them, and then, with every mass set to 25 u, melted the middle of the stack at 5000 K, held it at 3200 K for 4.5 ps, cooled it to 1400 K in 9 ps and then to 100 K, and relaxed it. r²SCAN at 500 eV (PAW, Γ point, dipole correction) then relaxed it for up to 12 steps, towards 0.12 eV/Å. Atoms tagged 0 stayed where the potentials put them, and those tagged 2 moved as one body. The undoped stacks' and crystalline oxides' values were calculated beforehand in the DFT code, with the same PAW files. A threshold shift is the vacuum step of a blank, which is the same stack with a layer of HfO₂, less this stack's.", "check_against_measurements": "This method missed its check: for six elements, differences between mean shifts were 0.32 V off, where 0.25 was allowed and predicting no change gives 0.44. That supports a large change's direction, and not its size. The other quantities are unchecked. No measured shift was compared for Na. No measured shift was compared for Zr.", "limits": "There is no silicon channel, gate metal or fixed charge, and the layer was put at the interface by hand. The potentials have no explicit long-range electrostatics. PET-MAD's energies favour large dipoles more than r²SCAN's do, so it probably exaggerates differences between layers. The slab's free faces can set its gap. The melt's height is fixed by an assumed volume for each oxide, which the added thickness mostly repeats.", "note": "This is one small glass. Its step scatters from glass to glass by 0.6 to 1.2 V, depending on the layer, so only the mean of many is a prediction. A state's shares are as the DFT code divides it among the atoms, and another division would give other shares.", "zero_of_the_shifts": "The blank only adds HfO₂ to HfO₂, which should shift nothing, yet its vacuum step lies 0.26 ± 0.05 V from that of the stack with no layer, for an unknown cause. So the zero of these shifts is unsure by about that much, and those from the blank were mostly more negative than the measured ones.", "threshold_shift_of_all_cells_V": {"mean": -0.462, "standard_error": 0.076, "cells": 128, "mean_from_the_stack_with_no_layer": -0.198}, "r2SCAN": {"vacuum_step_hafnia_less_silica_eV": -0.074, "slab_gap_eV": 4.014, "highest_filled_state_shares": {"O": 0.95, "Si": 0.0, "Hf": 0.04, "Zr": 0.01, "Na": 0.0}, "lowest_empty_state_shares": {"O": 0.39, "Si": 0.08, "Hf": 0.01, "Zr": 0.52, "Na": 0.01}, "threshold_shift_V": -1.265, "largest_force_left_eV_per_angstrom": 0.302, "dopants": {"Na": {"effective_coordination_number": 5.07, "oxygen_bond_angstrom": 2.416, "share_of_its_oxygens_on_Si": 0.8, "share_of_its_oxygens_on_Hf": 0.2}, "Zr": {"effective_coordination_number": 5.0, "oxygen_bond_angstrom": 2.07, "share_of_its_oxygens_on_Si": 0.48, "share_of_its_oxygens_on_Hf": 0.56}}, "Si_O_Si_bridges": 41, "oxygens_on_one_Si": 14, "O_O_bonds": 0}, "structure_from_the_learned_potentials": {"cell_angstrom": [10.5, 10.5, 29.0], "elements": "O Si O O O O Si O O O Si O O O Si O O Si O Si O Si O O O Si O Si Si O Si Si O O O O Si O O O O O Si O O O O O Si Si Si Si O O O O O O O O Si O O Si Si Si O O Si O Si O Hf O O O Hf Hf Hf O O O Hf Hf O O O Hf Hf O O Hf O O O O Hf O O Hf Hf Hf O O O O O O Hf O Hf O O O O O Hf O Hf Hf O Hf O Hf O O O O O O Hf O Hf O O O O O Hf Hf O O O O Zr Zr O O O Zr O O Zr O O Zr Zr Na O O Na O O O O", "tags": "101011110110010110111010100010111101110000100001001010100100000101101100222222211122122112121111122112221122211121212121212121212211221212111211111111111111111111111", "positions_angstrom": [[8.883, 4.3, 11.826], [9.276, 6.598, 8.888], [5.074, 7.874, 10.686], [2.996, 5.014, 5.171], [7.71, 10.133, 11.608], [5.906, 9.114, 13.483], [2.575, 4.791, 11.825], [0.97, 8.996, 11.192], [1.563, 6.036, 6.902], [9.031, 6.562, 10.465], [7.202, 10.11, 13.199], [9.256, 2.443, 7.456], [2.486, 1.594, 8.896], [9.707, 2.185, 13.144], [8.118, 1.306, 7.345], [5.676, 0.176, 10.328], [3.912, 5.919, 16.458], [5.619, 5.34, 8.442], [3.632, 9.86, 11.635], [4.531, 9.43, 10.379], [9.109, 6.642, 13.146], [3.418, 9.474, 7.425], [2.118, 1.192, 13.091], [8.483, 7.932, 8.37], [6.623, 1.123, 13.537], [4.455, 5.193, 5.874], [5.246, 6.572, 5.512], [1.819, 4.564, 6.239], [9.35, 2.749, 11.67], [4.248, 5.209, 7.532], [5.405, 1.684, 14.479], [1.485, 2.711, 9.786], [2.298, 3.917, 13.167], [2.606, 3.6, 10.627], [0.328, 7.123, 8.835], [6.634, 6.05, 12.191], [9.779, 2.28, 14.742], [3.977, 5.659, 11.987], [0.644, 3.569, 8.743], [4.739, 2.2, 7.588], [10.146, 8.079, 6.461], [4.772, 8.794, 6.85], [4.732, 9.319, 14.614], [6.522, 4.073, 7.923], [7.016, 1.912, 6.311], [3.622, 9.763, 9.028], [6.17, 6.789, 7.97], [8.034, 2.025, 11.008], [5.922, 2.996, 6.832], [5.887, 7.631, 6.597], [7.245, 0.736, 10.38], [8.675, 8.676, 6.944], [4.473, 0.398, 14.79], [8.685, 10.321, 6.993], [0.242, 2.338, 10.824], [0.257, 4.085, 6.136], [2.465, 3.141, 6.76], [1.389, 5.831, 11.571], [2.119, 8.528, 7.278], [7.323, 1.287, 8.76], [10.026, 3.853, 7.589], [3.101, 0.407, 6.692], [5.366, 3.873, 5.572], [5.318, 6.322, 11.271], [0.922, 7.451, 7.341], [8.065, 5.389, 12.812], [6.896, 0.207, 17.273], [9.201, 5.213, 7.99], [2.78, 2.49, 13.808], [5.469, 5.305, 10.012], [3.167, 1.871, 7.44], [7.318, 8.254, 6.107], [9.637, 2.399, 22.299], [8.282, 9.403, 23.76], [3.031, 5.899, 23.769], [8.282, 5.898, 23.761], [9.65, 5.898, 22.292], [6.98, 4.146, 23.398], [9.65, 9.4, 22.291], [9.928, 9.123, 16.396], [1.599, 0.725, 18.101], [6.982, 9.427, 19.782], [1.735, 7.648, 23.399], [6.987, 7.649, 23.391], [7.496, 3.309, 17.876], [8.223, 0.663, 21.809], [5.832, 2.401, 23.827], [0.249, 9.511, 18.508], [8.079, 7.521, 19.654], [2.974, 4.141, 21.818], [1.78, 8.16, 17.864], [1.727, 0.651, 23.406], [9.629, 4.532, 17.986], [4.421, 0.628, 18.139], [9.384, 5.866, 20.236], [4.247, 9.405, 20.098], [5.626, 9.365, 18.28], [0.58, 2.399, 23.829], [5.502, 4.147, 22.014], [5.706, 2.299, 17.911], [3.077, 4.268, 19.593], [4.398, 5.899, 22.297], [0.254, 4.146, 22.016], [5.842, 5.904, 23.819], [4.22, 7.737, 18.207], [9.17, 6.197, 16.127], [2.986, 7.651, 21.815], [5.501, 0.653, 22.015], [4.385, 2.4, 22.306], [1.846, 3.652, 18.106], [3.016, 0.522, 19.634], [1.719, 5.966, 19.298], [5.843, 9.398, 23.821], [9.416, 0.567, 18.069], [5.512, 7.651, 22.003], [9.29, 2.391, 20.196], [6.98, 0.652, 23.398], [6.54, 1.826, 19.659], [4.397, 9.401, 22.299], [8.622, 0.188, 16.214], [3.023, 2.402, 23.787], [2.814, 7.69, 19.699], [8.224, 4.14, 21.81], [8.398, 4.156, 19.607], [0.59, 5.903, 23.823], [9.734, 7.636, 18.461], [3.031, 9.402, 23.771], [3.63, 2.383, 20.16], [0.254, 0.653, 22.016], [2.972, 0.663, 21.82], [5.511, 5.999, 18.034], [1.675, 9.432, 20.001], [1.729, 4.146, 23.405], [8.274, 2.401, 23.778], [8.327, 2.121, 15.47], [0.264, 7.65, 22.006], [0.672, 8.212, 13.514], [8.237, 7.651, 21.805], [8.136, 0.68, 19.72], [0.309, 6.125, 17.776], [9.484, 9.474, 20.158], [0.59, 9.396, 23.822], [6.545, 5.358, 16.52], [5.677, 2.52, 15.804], [1.263, 2.324, 16.824], [8.22, 4.374, 16.213], [4.419, 2.566, 13.468], [4.721, 4.023, 18.373], [10.427, 3.542, 15.527], [0.059, 7.285, 11.649], [3.266, 8.649, 14.246], [0.054, 1.021, 15.436], [1.982, 9.666, 12.758], [2.608, 2.491, 15.405], [6.793, 7.682, 18.034], [9.939, 7.637, 15.04], [3.077, 7.589, 16.325], [5.161, 4.748, 14.863], [8.316, 9.703, 14.313], [6.967, 5.675, 19.506], [4.112, 1.739, 11.179], [7.696, 4.596, 14.156], [1.125, 6.762, 15.918], [4.963, 8.719, 16.088], [4.156, 5.971, 20.121]]}, "structure_after_r2SCAN": {"cell_angstrom": [10.5, 10.5, 29.0], "elements": "O Si O O O O Si O O O Si O O O Si O O Si O Si O Si O O O Si O Si Si O Si Si O O O O Si O O O O O Si O O O O O Si Si Si Si O O O O O O O O Si O O Si Si Si O O Si O Si O Hf O O O Hf Hf Hf O O O Hf Hf O O O Hf Hf O O Hf O O O O Hf O O Hf Hf Hf O O O O O O Hf O Hf O O O O O Hf O Hf Hf O Hf O Hf O O O O O O Hf O Hf O O O O O Hf Hf O O O O Zr Zr O O O Zr O O Zr O O Zr Zr Na O O Na O O O O", "tags": "101011110110010110111010100010111101110000100001001010100100000101101100222222211122122112121111122112221122211121212121212121212211221212111211111111111111111111111", "positions_angstrom": [[9.048, 4.224, 11.551], [9.276, 6.598, 8.888], [5.017, 7.841, 10.662], [2.996, 5.014, 5.171], [7.727, 10.078, 11.367], [5.858, 8.987, 13.104], [2.569, 4.782, 11.823], [0.857, 9.056, 11.253], [1.563, 6.036, 6.902], [9.009, 6.567, 10.459], [7.12, 10.036, 12.914], [9.256, 2.443, 7.456], [2.486, 1.594, 8.896], [9.588, 1.82, 12.788], [8.118, 1.306, 7.345], [5.583, 0.186, 10.331], [4.138, 5.644, 15.889], [5.619, 5.34, 8.442], [3.511, 9.827, 11.611], [4.472, 9.411, 10.403], [9.199, 6.384, 13.111], [3.418, 9.474, 7.425], [2.022, 1.256, 12.953], [8.483, 7.932, 8.37], [6.434, 1.012, 13.211], [4.455, 5.193, 5.874], [5.246, 6.572, 5.512], [1.819, 4.564, 6.239], [9.292, 2.62, 11.438], [4.248, 5.209, 7.532], [5.264, 1.494, 14.261], [1.467, 2.668, 9.762], [2.225, 3.971, 13.18], [2.542, 3.569, 10.646], [0.328, 7.123, 8.835], [6.702, 6.0, 12.072], [9.792, 1.919, 14.35], [4.024, 5.583, 12.012], [0.644, 3.569, 8.743], [4.739, 2.2, 7.588], [10.146, 8.079, 6.461], [4.772, 8.794, 6.85], [4.73, 9.138, 14.28], [6.522, 4.073, 7.923], [7.016, 1.912, 6.311], [3.622, 9.763, 9.028], [6.17, 6.789, 7.97], [7.838, 2.079, 10.931], [5.922, 2.996, 6.832], [5.887, 7.631, 6.597], [7.149, 0.739, 10.318], [8.675, 8.676, 6.944], [4.31, 0.191, 14.426], [8.685, 10.321, 6.993], [0.172, 2.15, 10.619], [0.257, 4.085, 6.136], [2.465, 3.141, 6.76], [1.472, 5.89, 11.465], [2.119, 8.528, 7.278], [7.323, 1.287, 8.76], [10.026, 3.853, 7.589], [3.101, 0.407, 6.692], [5.366, 3.873, 5.572], [5.318, 6.3, 11.252], [0.922, 7.451, 7.341], [8.143, 5.22, 12.562], [7.149, -0.008, 17.2], [9.201, 5.213, 7.99], [2.622, 2.503, 13.822], [5.417, 5.283, 9.992], [3.167, 1.871, 7.44], [7.318, 8.254, 6.107], [9.819, 2.038, 21.773], [8.464, 9.042, 23.234], [3.214, 5.538, 23.244], [8.464, 5.538, 23.235], [9.832, 5.537, 21.766], [7.162, 3.786, 22.872], [9.832, 9.039, 21.765], [9.925, 8.766, 16.077], [1.699, 0.602, 17.826], [7.109, 9.049, 19.389], [1.917, 7.288, 22.873], [7.169, 7.289, 22.865], [7.336, 3.172, 17.382], [8.406, 0.302, 21.283], [6.014, 2.04, 23.301], [0.45, 9.212, 18.06], [8.285, 7.208, 19.099], [3.156, 3.781, 21.292], [2.187, 8.274, 17.381], [1.909, 0.29, 22.88], [9.793, 3.54, 17.496], [4.59, 0.244, 17.72], [9.649, 5.289, 19.522], [4.406, 9.046, 19.601], [5.762, 8.996, 17.868], [0.762, 2.038, 23.303], [5.685, 3.786, 21.488], [5.65, 2.026, 17.714], [3.236, 4.029, 19.158], [4.58, 5.539, 21.771], [0.436, 3.786, 21.49], [6.024, 5.544, 23.293], [4.444, 7.315, 17.738], [9.316, 5.666, 16.136], [3.168, 7.29, 21.289], [5.684, 0.292, 21.489], [4.567, 2.04, 21.78], [1.777, 3.569, 17.822], [3.151, 0.187, 19.162], [1.917, 5.758, 18.939], [6.025, 9.037, 23.295], [9.687, 0.393, 17.595], [5.694, 7.29, 21.477], [9.508, 1.987, 19.7], [7.162, 0.291, 22.872], [6.893, 1.841, 19.348], [4.579, 9.04, 21.773], [8.681, -0.137, 15.862], [3.205, 2.041, 23.261], [2.994, 7.433, 19.212], [8.406, 3.779, 21.284], [8.36, 3.592, 19.126], [0.772, 5.542, 23.297], [10.089, 7.28, 18.118], [3.213, 9.041, 23.245], [3.966, 2.059, 19.539], [0.436, 0.293, 21.49], [3.154, 0.302, 21.294], [5.738, 5.672, 17.469], [1.798, 9.109, 19.63], [1.911, 3.786, 22.88], [8.456, 2.04, 23.252], [8.36, 1.773, 15.151], [0.446, 7.289, 21.48], [0.719, 8.019, 13.508], [8.419, 7.291, 21.279], [8.271, 0.314, 19.184], [0.301, 5.353, 17.744], [9.608, 9.186, 19.624], [0.772, 9.036, 23.296], [6.706, 5.203, 15.884], [5.68, 2.134, 15.637], [0.87, 2.153, 16.758], [8.243, 3.963, 15.744], [4.274, 2.542, 13.455], [4.756, 3.828, 17.854], [10.362, 3.278, 14.966], [0.073, 7.268, 11.653], [3.292, 8.398, 13.975], [0.087, 0.672, 15.028], [1.883, 9.683, 12.801], [2.362, 2.351, 15.389], [7.049, 7.42, 17.495], [10.17, 7.088, 15.043], [3.21, 7.267, 15.907], [5.31, 4.659, 14.228], [8.208, 9.626, 14.006], [7.176, 5.4, 19.001], [3.951, 1.653, 11.269], [7.707, 4.209, 13.72], [1.289, 6.323, 15.914], [5.132, 8.558, 15.712], [4.334, 5.648, 19.674]]}, "run_times": ["melt and quench of 2 cells with the learned potential PET-MAD, 64 runs (165 atoms): 2,110 to 6,546 s each on 4 vCPUs (AMD EPYC, Intel Xeon).", "r²SCAN relaxation, 128 runs (165 atoms): 109 to 1,124 s each on 16 vCPUs (AMD EPYC, Intel Xeon).", "HSE06 single point, 4 runs (165 atoms): 453 to 757 s each on 16 vCPUs (AMD EPYC)."]}